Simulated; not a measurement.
{"material": "amorphous Sb₂₈Si₂₇Se₃₅Te₁₀", "family": "infrared chalcogenide glasses", "design": {"base": "Se", "second": "Sb", "second_percent": 28, "third": "Te", "third_percent": 10, "fourth": "Si", "fourth_percent": 27}, "nominal_atomic_percent": {"Sb": 28.0, "Se": 35.0, "Si": 27.0, "Te": 10.0}, "method": "One cell of this glass, which learned potentials quenched from the melt and DFT then relaxed. One cell's values scatter about the glass's. The melts were cooled under a load, which was chosen to bring six trial glasses near their measured densities. So fast a quench leaves more disorder than a real glass has, and the composition may really crystallise or unmix. VASP then calculated the cells in r²SCAN+rVV10 at one k-point, without spin. A cell counts as relaxed if no force is over 0.15 eV/Å. A learned potential proposes how the ions follow a strain or a field, and directions in which it slides are pinned. That can leave one cell's modulus a fifth too high. The moduli are Voigt's averages, an upper bound. Neighbours are counted within 0.4 Å of the sum of their covalent radii but not across four-membered rings, and their means are over the atoms. The mean bond length averages each kind of bond's median. The formation energy is from the elements' crystals and molecules, whose runs had their own cutoff and k-meshes, with no correction. The electrons' responses are plain r²SCAN's. The spectrum is of independent electrons on a finer mesh, with the empty bands raised by HSE06's shift. Tauc's line is fitted where α is 100,000 to 400,000 per cm. The index is at 1550 nm, from that spectrum alone. The index leaves out the defects' absorption, below the Tauc gap or under 0.25 eV in r²SCAN. From that cut up to the foot of the range of Tauc's fit, or to 0.2 eV above the cut if that is higher, ε₂ is capped by a curve of Tauc's form, (1 − cut/E)², which is scaled to meet the spectrum there, so that ε₂ falls to zero with no step. That shape is a choice. The cut, and the share of ε₂ that the cap keeps, are the whole glass's. A nearly gapless cell's index can be a fifth from the others'.", "check_against_measurements": {"summary": "Against measurements on chalcogenide films and glasses, this method's mean error, and its root-mean-square error in a change, were: density 3% low and 4% (32 cases, and 1 with no value); Young's modulus 14% low and 20% (32 cases); index 7% high and 11% (18 cases); dielectric constant κ 4% high and 24% (8 cases, and 2 with no value); Tauc gap 22% low and 29% (27 cases). Over amorphous materials of all sorts, they were 1% high and 2% for 50 bond lengths, and 1% high and 13% for 53 coordination numbers. Between like materials the Tauc gap did no better than predicting no change. There were too few cases to judge dielectric constant κ. No formation energy or thermal conductivity was compared. The check didn't have the cap on the spectrum, so the errors with that are untested.", "properties": {"density": {"bar": "met", "least_change_taken_as_resolved": "10%"}, "Young's modulus": {"bar": "missed, with an error in a change of 20%, against a bar of 13% and 44% for predicting no change", "least_change_taken_as_resolved": "22%"}, "refractive index": {"bar": "missed, with an error in a change of 11%, against a bar of 3.5% and 22% for predicting no change", "least_change_taken_as_resolved": "13%"}, "mean bond length": {"bar": "missed, with an error in a change of 2.7% among films, against a bar of 2% and 22% for predicting no change", "least_change_taken_as_resolved": "4%"}, "mean coordination number": {"bar": "missed, with an error in a change of 13% (15% among films), against a bar of 10% and 69% for predicting no change", "least_change_taken_as_resolved": "17%"}}, "failed": {"Tauc gap, between like materials": "an error in a change of 29%, against a bar of 9% and 24% for predicting no change"}}, "atoms_in_the_cell": {"Sb": 28, "Se": 35, "Si": 27, "Te": 10}, "density_g_per_cm3": 4.38, "youngs_modulus_gpa": null, "mean_coordination": 2.82, "mean_bond_length_angstrom": 2.52, "formation_energy_ev_per_atom": -0.117, "refractive_index": 3.385, "tauc_gap_ev": 0.661, "bulk_modulus_gpa": null, "shear_modulus_gpa": null, "hse06_gap_between_levels_at_gamma_ev": 0.552, "failures": ["It gave no response to a field. Its gap in r²SCAN is under 0.25 eV, which is too narrow for a finite field."], "structure_from_the_learned_potential": {"cubic_cell_side_angstrom": 14.478, "positions_angstrom": {"Sb": [[4.342, 13.901, 0.895], [4.328, 11.026, 9.691], [6.174, 3.305, 5.387], [5.978, 4.007, 11.066], [4.081, 6.037, 11.703], [8.013, 5.371, 0.111], [3.698, 4.374, 14.231], [10.78, 13.479, 9.713], [2.519, 2.854, 2.313], [8.011, 10.37, 4.563], [10.037, 1.291, 11.37], [0.846, 13.752, 8.354], [3.308, 12.635, 7.465], [6.268, 4.84, 8.303], [8.443, 5.312, 11.755], [9.809, 5.708, 8.961], [12.29, 0.913, 8.015], [12.286, 4.158, 9.269], [5.097, 1.878, 3.049], [7.281, 13.09, 13.543], [8.812, 9.531, 7.369], [13.774, 14.022, 5.975], [13.14, 5.195, 11.873], [2.6, 13.203, 3.146], [9.329, 8.421, 2.898], [11.654, 7.354, 10.466], [6.949, 11.602, 1.463], [4.184, 0.088, 5.157]], "Se": [[0.448, 11.246, 4.751], [14.095, 10.131, 8.31], [1.322, 8.367, 2.286], [11.383, 4.381, 13.608], [7.254, 0.83, 10.501], [0.983, 7.912, 13.311], [7.598, 13.274, 7.438], [14.434, 4.954, 1.178], [5.682, 8.001, 4.864], [2.463, 9.32, 10.375], [3.844, 10.954, 3.864], [6.573, 5.167, 3.08], [9.587, 9.111, 13.827], [5.472, 1.916, 7.656], [12.744, 1.334, 12.073], [4.395, 7.342, 1.218], [3.604, 10.274, 14.179], [0.879, 6.564, 8.767], [3.737, 5.18, 7.886], [8.964, 2.445, 7.419], [11.148, 1.56, 4.209], [11.487, 11.199, 6.56], [5.667, 8.073, 12.496], [13.378, 8.222, 4.923], [11.053, 12.531, 2.813], [7.896, 14.379, 3.819], [9.854, 1.183, 0.86], [8.68, 5.757, 5.716], [11.373, 12.62, 13.517], [7.586, 11.535, 11.419], [2.821, 2.329, 12.871], [0.324, 0.269, 0.241], [0.065, 11.202, 0.831], [12.358, 7.763, 0.781], [2.738, 8.726, 6.542]], "Si": [[12.202, 6.843, 6.304], [3.142, 12.449, 13.624], [9.701, 14.165, 13.521], [4.766, 6.563, 3.352], [9.009, 13.718, 5.725], [12.196, 5.487, 0.946], [7.604, 7.721, 11.133], [8.844, 9.676, 11.738], [10.086, 11.859, 4.793], [0.828, 12.732, 13.784], [9.968, 0.092, 2.866], [7.443, 0.952, 8.307], [0.072, 7.183, 0.791], [7.616, 6.97, 4.138], [2.456, 1.149, 0.352], [13.096, 6.508, 8.465], [1.545, 9.568, 0.333], [2.538, 10.867, 5.727], [2.512, 1.97, 5.983], [10.386, 0.997, 6.316], [6.48, 7.481, 0.19], [3.714, 4.052, 5.87], [9.978, 7.262, 6.862], [7.841, 9.288, 0.867], [13.478, 10.129, 6.1], [1.457, 8.761, 8.426], [12.442, 13.627, 11.715]], "Te": [[6.596, 7.873, 8.787], [3.879, 13.264, 11.341], [1.805, 1.903, 8.399], [14.456, 12.149, 11.513], [10.679, 4.894, 2.858], [0.464, 1.785, 4.512], [12.425, 4.661, 5.065], [6.26, 3.178, 14.406], [2.619, 5.68, 4.235], [10.919, 10.143, 10.415]]}}, "structure_relaxed_by_dft": {"cubic_cell_side_angstrom": 14.599, "positions_angstrom": {"Sb": [[4.383, 14.04, 0.835], [4.281, 11.199, 9.704], [6.156, 3.25, 5.323], [5.98, 3.918, 11.169], [4.202, 6.136, 11.506], [8.064, 5.343, 0.067], [3.568, 4.52, 14.281], [10.818, 13.732, 9.826], [2.557, 2.968, 2.203], [8.045, 10.562, 4.479], [10.031, 1.327, 11.585], [0.749, 13.894, 8.351], [3.265, 12.835, 7.489], [6.243, 4.55, 8.33], [8.448, 5.239, 11.831], [10.057, 5.588, 9.07], [12.308, 0.969, 8.08], [12.658, 4.24, 9.406], [5.103, 1.896, 2.969], [7.406, 12.998, 13.803], [8.82, 9.333, 7.54], [13.721, 14.141, 6.003], [13.351, 5.554, 11.977], [2.618, 13.34, 3.08], [9.403, 8.482, 3.07], [11.827, 7.432, 10.378], [6.966, 11.439, 1.635], [4.235, 0.126, 5.055]], "Se": [[0.427, 11.397, 4.764], [14.184, 10.271, 8.329], [1.443, 8.514, 2.307], [11.555, 4.664, 13.637], [7.269, 0.726, 10.598], [1.137, 7.984, 13.455], [7.615, 13.384, 7.501], [0.021, 5.082, 1.2], [5.799, 8.01, 4.981], [2.418, 9.538, 10.46], [3.843, 11.082, 3.89], [6.693, 5.217, 3.128], [9.648, 8.961, 14.065], [5.454, 1.888, 7.744], [12.723, 1.443, 12.251], [4.45, 7.368, 1.255], [3.711, 10.397, 14.229], [0.943, 6.76, 8.866], [3.752, 5.106, 7.914], [8.961, 2.455, 7.547], [11.06, 1.714, 4.286], [11.544, 11.31, 6.644], [5.724, 8.03, 12.62], [13.441, 8.374, 4.921], [11.181, 12.752, 2.945], [7.916, 14.469, 3.86], [9.915, 1.17, 0.9], [8.799, 5.62, 5.821], [11.47, 12.755, 13.59], [7.672, 11.426, 11.703], [2.808, 2.388, 12.935], [0.392, 0.255, 0.23], [0.127, 11.289, 0.777], [12.6, 7.938, 0.809], [2.737, 8.901, 6.588]], "Si": [[12.31, 6.939, 6.291], [3.175, 12.565, 13.682], [9.747, 14.242, 13.701], [4.877, 6.628, 3.407], [9.03, 13.844, 5.795], [12.414, 5.662, 0.927], [7.633, 7.679, 11.23], [8.941, 9.558, 11.974], [10.161, 12.004, 4.882], [0.859, 12.848, 13.865], [9.999, 0.144, 2.943], [7.449, 0.926, 8.412], [0.19, 7.32, 0.823], [7.742, 6.943, 4.312], [2.512, 1.201, 0.308], [13.317, 6.605, 8.419], [1.664, 9.686, 0.325], [2.514, 11.031, 5.749], [2.478, 1.95, 5.916], [10.388, 1.026, 6.39], [6.523, 7.438, 0.225], [3.705, 4.041, 5.849], [10.079, 7.167, 6.941], [7.913, 9.16, 0.985], [13.553, 10.282, 6.118], [1.47, 8.968, 8.479], [12.515, 13.854, 11.811]], "Te": [[6.594, 7.816, 8.909], [3.938, 13.432, 11.428], [1.728, 1.932, 8.35], [14.578, 12.44, 11.552], [10.912, 4.949, 2.843], [0.412, 1.628, 4.468], [12.681, 4.763, 5.014], [6.131, 3.317, 14.559], [2.692, 5.753, 4.247], [11.21, 10.069, 10.962]]}}, "notes_on_the_results": {"why_null": "Values of youngs_modulus_gpa, bulk_modulus_gpa and shear_modulus_gpa that aren't known to be sound are left out."}, "run_times": ["melt and quench on a learned NEP in LAMMPS, and an anneal on PET-MAD-S 1.6, 6 runs (100 atoms): 1,119 to 1,245 s each on 4 vCPUs (AMD EPYC).", "r²SCAN+rVV10 relaxation in VASP, 6 runs (100 atoms): 448 to 932 s each on 16 vCPUs (AMD EPYC, Intel Xeon).", "r²SCAN response to a field in VASP, with no result, 2 runs: 104 to 108 s each on 16 vCPUs (AMD EPYC).", "r²SCAN+rVV10 elastic constants in VASP, 6 runs (100 atoms): 775 to 1,178 s each on 16 vCPUs (AMD EPYC, Intel Xeon).", "HSE06 levels in VASP, 4 runs (100 atoms): 145 to 199 s each on 16 vCPUs (AMD EPYC, Intel Xeon).", "r²SCAN optical spectrum in VASP, 4 runs (100 atoms): 341 to 1,039 s each on 16 vCPUs (AMD EPYC, Intel Xeon).", "r²SCAN response to a field in VASP, 2 runs (100 atoms): 3,181 to 6,173 s each on 16 vCPUs (AMD EPYC).", "r²SCAN+rVV10 force constants in VASP, 2 runs (100 atoms): 442 to 639 s each on 16 vCPUs (AMD EPYC, Intel Xeon)."]}